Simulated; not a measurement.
{"formula": "CaMg14Hf", "space_group": "P4/mmm", "property": "Bader charges", "method": {"name": "r²SCAN, with Bader's analysis of the density", "program": "our DFT code", "known_error": "In our tests on over 100 crystals, our DFT code's and VASP's mean charges of an element differed by 0.01 e in the median, and by about 0.3 e at most, in perchlorates, where our DFT code's match a calculation with all the electrons."}, "notes": ["Sites are numbered by element in the order of the structure's list, and are given only where an element's atoms differ by 0.05 e or more.", "A Bader charge is not an oxidation state: in a salt it's usually smaller, and in an alloy it also counts how the atoms share the space.", "Our own script averages the atoms' charges, and gives any maximum of the density on a bond between two like atoms of a non-metal or metalloid to those atoms.", "Electrons between the atoms, as in an electride, count as an atom's unless the density has a maximum there.", "The values leave out spin–orbit coupling."], "values": {"mean_charges_e": {"Ca": 1.15, "Mg": 0.3, "Hf": -5.31}, "charges_of_unlike_sites_e": {"Mg1": 0.35, "Mg2": 0.52, "Mg3": -0.65, "Mg4": 0.93, "Mg5": 0.34}, "mean_basin_volumes_Å3": {"Ca": 16.6, "Mg": 19.8, "Hf": 78.2}}, "structure": {"cell": {"a": 6.718, "c": 8.238}, "sites": [["Ca", "1a", 0, 0, 0], ["Mg", "1b", 0, 0, 0.5], ["Mg", "1d", 0.5, 0.5, 0.5], ["Mg", "2e", 0, 0.5, 0.5], ["Mg", "2f", 0, 0.5, 0], ["Mg", "8r", 0.2615, 0.2615, 0.2581], ["Hf", "1c", 0.5, 0.5, 0]], "relaxed_in": "r²SCAN", "starting_structure": "a calculated one from the Alexandria database"}, "ground_state": {"method": "r²SCAN", "program": "our DFT code", "energy_above_hull_meV_per_atom": 72, "magnetic_order": "none"}, "run_times": {"this_property": ["Our DFT code, r²SCAN single point with Bader charges (16 atoms, 588 k-points): 37 s on 16 vCPUs (AMD EPYC)."]}}